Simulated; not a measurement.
{"formula": "Fe3B7O13I", "space_group": "F-43c", "property": "altermagnetism and spin splitting", "method": {"name": "r²SCAN+U (U = 2.5 eV on Fe)", "program": "dft", "known_error": "Its classing of a given order agreed with a second analysis for all 137 antiferromagnets in our tests, and r²SCAN overstated the largest splitting by 40% in the one metal that we set against photoemission (Yang et al., arXiv:2405.12575)."}, "notes": ["In the calculated order, spins are opposed in half of the Fe–Fe pairs at 4.32 Å and in all at 6.11 Å. The real crystal's pattern can be another.", "The remaining notes are on the crystal's structure and ground state.", "A real form can lie above another if it is made at high pressure or temperature. DFT can also misrank two forms, as r²SCAN puts rutile above anatase, and hcp Co above bcc.", "In our tests on oxides, the gap in r²SCAN with a U missed measured ones by 0.5 eV on average, and was about as often too wide as too narrow.", "r²SCAN+U can choose the wrong magnetic order, or give one to a crystal that really has none."], "caution": "The crystal's structure or ground state is in some doubt; see the notes after the results.", "values": {"is_altermagnet": true, "largest_spin_moment_within_a_sphere_μB": 3.45, "wave_type": "g", "mean_splitting_in_the_top_1_eV_of_filled_states_eV": 0.011, "mean_splitting_in_the_bottom_1_eV_of_empty_states_eV": 0.009, "largest_splitting_in_those_filled_states_eV": 0.073, "is_clearly_below_other_sorts_of_order": true, "best_other_order_less_best_altermagnet_meV_per_magnetic_atom": 5.3}, "structure": {"cell": {"a": 12.215}, "sites": [["Fe", "24c", 0, 0.25, 0.25], ["B", "24d", 0.25, 0, 0], ["B", "32e", 0.0797, 0.0797, 0.0797], ["O", "8a", 0, 0, 0], ["O", "96h", 0.0202, 0.0953, 0.1796], ["I", "8b", 0.25, 0.25, 0.25]], "relaxed_in": "r²SCAN+U (U = 2.5 eV on Fe)", "starting_structure": "a calculated one from the Materials Project"}, "ground_state": {"method": "r²SCAN+U", "program": "dft", "energy_above_hull_meV_per_atom": 6, "magnetic_order": "antiferromagnetic"}, "notes_on_the_results": {"notes": ["It is an altermagnet, of g-wave type. No translation or inversion takes one spin's atoms to the other's, but a glide reflection does. So the two spins' bands are split, with a sign that changes across four surfaces through Γ. Of the orders that were searched, the best that isn't an altermagnet lies 5.4 meV per Fe higher. That compares the best order of each sort on the structure and k-points of the search's rougher runs, and so leaves out what each gains by relaxing. An order that alternates from cell to cell is no altermagnet. For each of the 3 distinct ways to double the cell, the one that is most like this order was also run, with no atom moved from this order's own relaxed structure. The lowest of those, which alternates across the (100) planes, lies 5.3 meV per Fe higher. The energy that is given for the best other order counts the lowest of the doubled cells too.", "The splittings leave out spin–orbit coupling, and are between each band and the same band of the other spin at its k-point. A mean splitting is over a mesh of 251 k-points that is skewed to keep off the planes where symmetry allows no splitting. The largest splitting found in the top 1 eV of the filled states is 0.073 eV, between −0.11 and −0.04 eV from the valence top, at L. Bands are paired in order of energy, which understates a splitting where they cross.", "The remaining notes are on the crystal's structure and ground state.", "The crystal lies 6 meV per atom above another structure of this formula, one from the Materials Project in space group R3c."]}, "run_times": {"this_property": ["r²SCAN+U single point with band energies (48 atoms, 5×5×5 k-mesh, bands at 125 k-points, spin-polarised): 5.5 min on 16 vCPUs (Intel Xeon).", "r²SCAN+U single point, 4 runs (spin-polarised): from 74 s (48 atoms, 4×4×4 k-mesh) to 10 min (96 atoms, 32 k-points) on 16 vCPUs (Intel Xeon), summing to 21 min.", "Together these used 7.1 vCPU-hours."]}}